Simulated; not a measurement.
{"material": "amorphous SiO₂/largely crystalline HfO₂ with an oxide layer of 75% Dy and 25% Ce", "family": "dipole layers between amorphous silica and largely crystalline hafnia", "design": {"dopant": "Ce", "codopant": "Dy", "share": 75}, "added_cations_1e14_per_cm2": {"Ce": 1.81, "Dy": 5.44}, "method": "Learned potentials made this structure. NEP89 quenched the two films, and PET-MAD relaxed them, and then, with every mass set to 25 u, melted the middle of the stack at 5000 K, held it at 3200 K for 4.5 ps, cooled it to 1400 K in 9 ps and then to 100 K, and relaxed it. r²SCAN in our DFT code at 500 eV (PAW, Γ point, dipole correction) then relaxed it for up to 12 steps, towards 0.12 eV/Å. Atoms tagged 0 stayed where the potentials put them, and those tagged 2 moved as one body. The undoped stacks' and crystalline oxides' values were calculated beforehand in our DFT code, with the same PAW files. A threshold shift is the vacuum step of a blank, which is the same stack with a layer of HfO₂, less this stack's. The learned potential is poor for open 4f shells, so it melted Y in place of Dy, and only the DFT relaxation tells the two apart. There Dy is trivalent, with its 4f electrons held in the core, so their levels are left out of the gap.", "check_against_measurements": "This method missed its check: for six elements, differences between mean shifts were 0.32 V off, where 0.25 was allowed and predicting no change gives 0.44. That supports a large change's direction, and not its size. The other quantities are unchecked. No measured shift was compared for Ce. Measured with Dy alone, in other stacks: about −0.25 V from a 1 nm cap, of which an unknown share reached the interface (Van Elshocht et al., Journal of Vacuum Science and Technology B 27, 209, 2009).", "limits": "There is no silicon channel, gate metal or fixed charge, and the layer was put at the interface by hand. The potentials have no explicit long-range electrostatics. PET-MAD's energies favour large dipoles more than r²SCAN's do, so it probably exaggerates differences between layers. The slab's free faces can set its gap. The melt's height is fixed by an assumed volume for each oxide, which the added thickness mostly repeats.", "note": "This is one small glass. Its step scatters from glass to glass by 0.6 to 1.2 V, depending on the layer, so only the mean of many is a prediction. A state's shares are as our DFT code divides it among the atoms, and another division would give other shares.", "caution": "Some of these results are doubtful; see the notes after them.", "zero_of_the_shifts": "The blank only adds HfO₂ to HfO₂, which should shift nothing, yet its vacuum step lies 0.26 ± 0.05 V from that of the stack with no layer, for an unknown cause. So the zero of these shifts is unsure by about that much, and those from the blank were mostly more negative than the measured ones.", "threshold_shift_of_all_cells_V": {"mean": -0.515, "standard_error": 0.065, "cells": 123, "mean_from_the_stack_with_no_layer": -0.246}, "r2SCAN": {"vacuum_step_hafnia_less_silica_eV": -0.832, "slab_gap_eV": 1.884, "highest_filled_state_shares": {"O": 0.95, "Si": 0.01, "Hf": 0.02, "Dy": 0.01, "Ce": 0.01}, "lowest_empty_state_shares": {"O": 0.05, "Si": 0.0, "Hf": 0.0, "Dy": 0.0, "Ce": 0.95}, "threshold_shift_V": -1.026, "largest_force_left_eV_per_angstrom": 0.106, "dopants": {"Ce": {"effective_coordination_number": 5.0, "oxygen_bond_angstrom": 2.231, "share_of_its_oxygens_on_Si": 0.1, "share_of_its_oxygens_on_Hf": 0.8}, "Dy": {"effective_coordination_number": 5.12, "oxygen_bond_angstrom": 2.256, "share_of_its_oxygens_on_Si": 0.46, "share_of_its_oxygens_on_Hf": 0.58}}, "Si_O_Si_bridges": 42, "oxygens_on_one_Si": 11, "O_O_bonds": 0}, "structure_from_the_learned_potentials": {"cell_angstrom": [10.5, 10.5, 29.0], "elements": "O O Si O Si O O O O O Si Si O O O O O O O Si O O Si O O O O O Si O O O O Si O Si O Si O O Si O O O Si O O O Si O Si Si Si Si Si O O O O O O O O O Si Si Si Si O Si O Si Hf O O O Hf Hf O O O O O O Hf Hf O O O O O O O O O O O O O O O Hf Hf O O Hf Hf O O Hf Hf O O O Hf O O Hf Hf Hf O Hf O O O O O Hf O O Hf Hf O Hf O O O O Hf Hf O O Hf Hf Dy O Dy Ce O Dy O Dy O O Dy O O O Dy O O O O O Ce", "tags": "000100110111100000111011001101010000010101100100101111111100111110000000112212212121222121111221222222112111122221221122112121122211211112121112111111111111111111111", "positions_angstrom": [[3.497, 2.172, 6.174], [4.709, 10.22, 8.501], [0.591, 2.062, 8.536], [7.28, 2.436, 9.36], [2.102, 1.363, 6.184], [1.678, 7.81, 5.076], [0.659, 1.871, 10.124], [2.664, 3.56, 11.619], [9.574, 1.588, 8.192], [8.836, 0.401, 10.336], [7.177, 4.052, 9.612], [9.734, 5.137, 10.895], [6.348, 4.376, 10.961], [1.025, 2.388, 5.518], [9.637, 4.157, 6.267], [4.038, 8.484, 5.728], [7.383, 0.137, 8.143], [5.687, 0.768, 6.334], [3.815, 7.788, 13.285], [2.189, 5.006, 11.063], [9.356, 6.71, 10.553], [10.448, 8.305, 8.809], [5.004, 0.934, 9.571], [8.738, 4.336, 9.904], [1.365, 6.654, 7.456], [8.922, 6.267, 7.887], [7.893, 8.48, 9.503], [2.338, 7.862, 9.757], [2.509, 8.99, 5.834], [8.065, 9.185, 12.091], [2.26, 10.498, 5.309], [3.94, 1.338, 10.702], [4.19, 7.248, 8.105], [8.236, 1.189, 9.011], [9.948, 6.637, 5.541], [6.011, 10.142, 7.475], [7.526, 5.428, 5.847], [3.726, 6.951, 9.622], [5.747, 3.474, 6.249], [6.342, 9.75, 16.517], [4.978, 2.168, 6.788], [6.476, 7.15, 12.721], [9.908, 3.76, 18.66], [4.911, 2.234, 8.431], [9.001, 5.64, 6.396], [6.278, 0.138, 10.446], [5.216, 6.1, 6.209], [1.629, 1.094, 7.732], [2.24, 1.032, 14.579], [0.963, 3.523, 7.896], [4.95, 7.034, 12.415], [9.102, 7.432, 9.094], [5.838, 4.226, 12.534], [3.604, 2.298, 11.992], [7.621, 9.65, 10.677], [4.702, 7.406, 10.809], [3.246, 5.429, 9.876], [0.735, 10.003, 11.274], [6.573, 4.87, 8.302], [2.074, 9.091, 7.387], [6.946, 4.263, 13.69], [5.013, 2.823, 12.584], [9.996, 1.691, 12.447], [0.115, 7.669, 19.158], [10.434, 0.848, 11.191], [6.244, 4.941, 6.694], [4.938, 7.596, 6.736], [1.471, 7.997, 8.382], [6.199, 8.6, 7.009], [1.042, 6.544, 5.858], [1.518, 5.007, 5.574], [0.704, 3.779, 6.293], [6.019, 7.984, 20.179], [0.106, 8.021, 13.459], [6.355, 6.532, 22.109], [9.855, 4.008, 21.919], [6.222, 4.068, 19.759], [8.105, 5.416, 22.401], [8.101, 9.295, 23.855], [8.56, 8.022, 15.118], [6.355, 4.007, 21.917], [3.534, 0.889, 15.556], [2.855, 6.531, 22.11], [7.978, 5.262, 20.265], [4.604, 5.417, 22.401], [1.103, 0.169, 22.387], [8.108, 6.856, 23.921], [9.13, 0.435, 15.279], [9.854, 1.288, 22.101], [2.046, 6.109, 12.227], [9.746, 1.023, 18.388], [2.197, 3.408, 18.012], [3.714, 0.681, 18.168], [4.602, 9.296, 23.859], [4.605, 6.856, 23.924], [4.438, 3.136, 19.455], [6.352, 9.259, 21.905], [4.603, 4.042, 23.87], [9.855, 6.534, 22.099], [4.603, 1.6, 23.916], [9.855, 9.262, 21.903], [6.356, 8.006, 23.491], [7.469, 7.894, 16.823], [2.872, 8.711, 18.439], [2.855, 9.257, 21.905], [1.564, 7.362, 17.689], [9.622, 5.783, 19.116], [4.779, 9.681, 20.27], [1.106, 4.674, 15.004], [1.104, 5.416, 22.4], [9.855, 8.004, 23.486], [1.105, 4.043, 23.872], [1.104, 1.6, 23.918], [4.788, 5.63, 20.335], [2.855, 8.005, 23.492], [2.854, 1.283, 22.099], [0.762, 8.703, 16.531], [0.586, 3.799, 16.818], [9.855, 2.75, 23.499], [6.354, 2.749, 23.497], [1.559, 10.079, 14.233], [10.233, 9.27, 15.02], [8.103, 4.042, 23.873], [8.336, 0.339, 20.368], [2.853, 4.007, 21.916], [6.383, 2.449, 16.423], [8.708, 9.306, 17.67], [4.603, 0.167, 22.385], [1.1, 6.855, 23.921], [6.354, 1.284, 22.103], [9.275, 2.206, 19.841], [2.858, 4.501, 19.672], [8.104, 1.6, 23.919], [4.646, 6.161, 17.131], [1.075, 5.24, 20.28], [6.243, 6.507, 15.844], [0.99, 10.495, 20.227], [1.103, 9.295, 23.858], [2.938, 10.165, 19.652], [8.104, 0.17, 22.386], [1.19, 2.103, 15.211], [0.484, 5.689, 17.418], [9.558, 9.471, 19.515], [2.854, 2.749, 23.495], [1.829, 8.548, 12.387], [9.497, 5.014, 12.475], [2.897, 5.768, 14.403], [7.94, 0.837, 16.878], [8.358, 6.238, 17.602], [10.178, 3.279, 13.867], [4.14, 4.61, 15.873], [4.176, 2.6, 17.166], [7.895, 8.178, 19.913], [0.723, 4.799, 10.399], [4.168, 9.58, 16.676], [9.202, 3.447, 15.862], [5.937, 4.718, 17.881], [5.656, 7.715, 18.189], [8.547, 7.248, 13.0], [3.237, 7.314, 16.12], [7.465, 2.575, 19.292], [4.658, 5.389, 12.731], [3.062, 6.0, 18.403], [2.785, 1.47, 13.081], [7.155, 4.413, 15.952]]}, "structure_after_r2SCAN": {"cell_angstrom": [10.5, 10.5, 29.0], "elements": "O O Si O Si O O O O O Si Si O O O O O O O Si O O Si O O O O O Si O O O O Si O Si O Si O O Si O O O Si O O O Si O Si Si Si Si Si O O O O O O O O O Si Si Si Si O Si O Si Hf O O O Hf Hf O O O O O O Hf Hf O O O O O O O O O O O O O O O Hf Hf O O Hf Hf O O Hf Hf O O O Hf O O Hf Hf Hf O Hf O O O O O Hf O O Hf Hf O Hf O O O O Hf Hf O O Hf Hf Dy O Dy Ce O Dy O Dy O O Dy O O O Dy O O O O O Ce", "tags": "000100110111100000111011001101010000010101100100101111111100111110000000112212212121222121111221222222112111122221221122112121122211211112121112111111111111111111111", "positions_angstrom": [[3.497, 2.172, 6.174], [4.709, 10.22, 8.501], [0.591, 2.062, 8.536], [7.26, 2.41, 9.36], [2.102, 1.363, 6.184], [1.678, 7.81, 5.076], [0.67, 1.818, 10.116], [2.631, 3.528, 11.566], [9.574, 1.588, 8.192], [8.835, 0.354, 10.299], [7.16, 4.026, 9.587], [9.74, 5.1, 10.794], [6.306, 4.328, 10.914], [1.025, 2.388, 5.518], [9.637, 4.157, 6.267], [4.038, 8.484, 5.728], [7.383, 0.137, 8.143], [5.687, 0.768, 6.334], [3.765, 7.737, 13.228], [2.173, 4.951, 10.943], [9.362, 6.678, 10.514], [10.448, 8.305, 8.809], [5.018, 0.926, 9.565], [8.725, 4.303, 9.833], [1.365, 6.654, 7.456], [8.922, 6.267, 7.887], [7.876, 8.458, 9.466], [2.338, 7.814, 9.745], [2.509, 8.99, 5.834], [8.088, 9.108, 12.049], [2.26, 10.498, 5.309], [3.927, 1.312, 10.664], [4.19, 7.248, 8.105], [8.236, 1.189, 9.011], [9.948, 6.637, 5.541], [6.011, 10.142, 7.475], [7.526, 5.428, 5.847], [3.722, 6.91, 9.603], [5.747, 3.474, 6.249], [6.373, 9.4, 16.405], [4.978, 2.168, 6.788], [6.433, 7.155, 12.74], [10.022, 3.329, 18.364], [4.911, 2.234, 8.431], [9.001, 5.64, 6.396], [6.281, 0.117, 10.443], [5.216, 6.1, 6.209], [1.629, 1.094, 7.732], [2.224, 0.797, 14.428], [0.963, 3.523, 7.896], [4.928, 7.003, 12.389], [9.101, 7.436, 9.075], [5.81, 4.158, 12.481], [3.549, 2.247, 11.946], [7.62, 9.615, 10.661], [4.723, 7.334, 10.771], [3.249, 5.373, 9.784], [0.739, 9.862, 11.117], [6.573, 4.87, 8.302], [2.074, 9.091, 7.387], [7.001, 4.16, 13.548], [4.944, 2.778, 12.57], [10.002, 1.486, 12.396], [0.115, 7.273, 18.895], [10.452, 0.712, 11.112], [6.244, 4.941, 6.694], [4.938, 7.596, 6.736], [1.471, 7.997, 8.382], [6.199, 8.6, 7.009], [1.042, 6.544, 5.858], [1.518, 5.007, 5.574], [0.704, 3.779, 6.293], [5.994, 7.662, 19.8], [0.074, 7.83, 13.46], [6.434, 6.046, 21.758], [9.934, 3.523, 21.568], [6.272, 3.595, 19.424], [8.184, 4.93, 22.05], [8.18, 8.81, 23.504], [8.546, 7.665, 15.046], [6.434, 3.521, 21.566], [3.615, 0.581, 15.24], [2.934, 6.045, 21.759], [8.061, 4.815, 19.927], [4.683, 4.931, 22.05], [1.182, -0.317, 22.036], [8.187, 6.371, 23.57], [9.12, 0.192, 15.052], [9.933, 0.802, 21.75], [2.015, 6.061, 12.087], [9.894, 0.649, 18.104], [2.319, 3.04, 17.725], [3.746, 0.301, 17.771], [4.681, 8.81, 23.508], [4.684, 6.37, 23.573], [4.527, 2.637, 19.157], [6.431, 8.774, 21.554], [4.682, 3.557, 23.519], [9.934, 6.048, 21.748], [4.682, 1.115, 23.564], [9.934, 8.776, 21.552], [6.434, 7.52, 23.14], [7.496, 7.565, 16.824], [2.995, 8.328, 18.254], [2.934, 8.771, 21.554], [1.655, 6.993, 17.52], [9.753, 5.336, 18.851], [4.876, 9.414, 19.942], [1.112, 4.374, 14.728], [1.183, 4.931, 22.049], [9.934, 7.518, 23.135], [1.184, 3.557, 23.521], [1.183, 1.114, 23.566], [4.854, 5.124, 20.005], [2.934, 7.52, 23.141], [2.933, 0.797, 21.748], [1.014, 8.462, 16.421], [0.69, 3.402, 16.558], [9.934, 2.264, 23.148], [6.433, 2.263, 23.146], [1.486, 9.888, 14.123], [10.172, 8.968, 15.103], [8.182, 3.556, 23.522], [8.425, -0.104, 19.995], [2.932, 3.521, 21.565], [6.455, 2.129, 16.102], [8.992, 8.991, 17.156], [4.682, -0.319, 22.034], [1.179, 6.369, 23.57], [6.433, 0.798, 21.752], [9.355, 1.806, 19.543], [2.971, 4.066, 19.371], [8.183, 1.114, 23.568], [4.644, 5.764, 16.806], [1.155, 4.8, 19.944], [6.324, 6.192, 15.684], [1.058, 10.079, 19.878], [1.182, 8.809, 23.506], [3.03, 9.881, 19.314], [8.183, -0.316, 22.035], [1.244, 1.846, 15.185], [0.574, 5.329, 17.151], [9.73, 9.176, 19.071], [2.933, 2.263, 23.144], [1.749, 8.435, 12.356], [9.512, 4.921, 12.365], [2.823, 5.542, 14.183], [7.881, 0.555, 16.611], [8.404, 5.752, 17.33], [10.144, 3.167, 13.647], [4.078, 4.274, 15.548], [4.258, 2.247, 16.783], [7.777, 7.893, 19.14], [0.713, 4.748, 10.267], [4.158, 9.178, 16.336], [9.252, 3.176, 15.64], [5.885, 4.287, 17.576], [5.532, 7.357, 17.879], [8.523, 7.127, 12.924], [3.238, 6.956, 15.887], [7.57, 2.163, 18.85], [4.658, 5.343, 12.667], [3.142, 5.621, 18.164], [2.656, 1.388, 12.948], [7.314, 4.202, 15.809]]}, "notes_on_the_results": {"known_limit": "Where our DFT code holds a lanthanide's 4f shell in the core, it uses pslibrary's PAW files with an added f projector. That projector was set by agreement with VASP, so a repeat in VASP isn't wholly independent. "}, "run_times": ["melt and quench of 2 cells with the learned potential PET-MAD, 64 runs (165 atoms): 2,135 to 6,013 s each on 4 vCPUs (AMD EPYC, Intel Xeon).", "r²SCAN relaxation in our DFT code, 128 runs (165 atoms): 300 to 4,334 s each on 16 vCPUs (AMD EPYC, Intel Xeon).", "HSE06 single point in our DFT code, 4 runs (165 atoms): 596 to 1,143 s each on 16 vCPUs (AMD EPYC, Intel Xeon)."]}